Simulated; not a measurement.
{"formula": "Ti6Ni7Al16", "space_group": "Fm-3m", "property": "optical response and colour of a metal", "method": {"name": "r²SCAN", "program": "dft", "known_error": "In our tests on 21 metals, its reflectance near 633 nm missed the measured one by 4 percentage points in the median, but by 19 to 28 in copper, TiN and AuAl₂, and in an earlier test by 38 in VN."}, "notes": ["The spectrum is that of independent particles, without local fields or spin–orbit coupling. The free electrons' damping isn't calculated, but taken as 0.1 eV. The transitions between bands are smeared by 0.1 eV, and their lifetimes, which would smooth peaks and dips, are left out.", "A reflectance is a flat surface's at normal incidence, and the colour is that of its mirror reflection in daylight. They and ε are means over polarisations. The film is free-standing and has that mean ε, and the sunlight is AM1.5G. The sphere is far smaller than the wavelength, and a value for a range is a mean over photon energy. The dip is the lowest clear local minimum from 390 to 750 nm, and its place is only rough.", "The lowest plasmon is taken as the first energy at which ε₁ rises through zero with an ε₂ under 2, or under 5 if that zero is sharp. The strongest peak of energy loss can lie far higher. Over 8 eV ε₁ often grazes zero, so the plasmon can be many eV wide, and another zero could have counted. Its energy hasn't been tested against measurement."], "structure": {"cell": {"a": 11.734}, "sites": [["Ti", "24e", 0.3173, 0, 0], ["Ni", "4a", 0, 0, 0], ["Ni", "24d", 0, 0.25, 0.25], ["Al", "32f", 0.119, 0.119, 0.119], ["Al", "32f", 0.3372, 0.3372, 0.3372]], "relaxed_in": "r²SCAN", "starting_structure": "a calculated one from the Materials Project"}, "values": {"unscreened_plasma_energy_of_free_electrons_eV": 2.47, "lowest_plasmon_eV": 17.54, "interband_onset_eV": null, "reflectance_percent": {"450 nm": 47, "550 nm": 55, "633 nm": 56, "650 nm": 55}, "permittivity_at_633_nm": {"ε1": 3.7, "ε2": 26}, "dip_in_reflectance": {"wavelength_nm": 400, "reflectance_percent": 42}, "interband_ε2": {"0.5 eV": 57, "0.75 eV": 36, "1 eV": 32, "1.25 eV": 31, "1.5 eV": 27, "2 eV": 27, "3 eV": 13, "5 eV": 11}, "colour_CIELAB": {"L*": 79, "a*": -2, "b*": 8, "C*": 8}, "sunlight_absorbed_by_an_opaque_piece_percent": 44, "daylight_through_a_10_nm_film_percent": 20, "absorption_of_a_small_sphere_in_water_um2_per_um3": {"400 to 700 nm": 14, "700 to 1350 nm": 4.2}, "mean_interband_ε2_from_800_to_2500_nm": 34}, "ground_state": {"method": "r²SCAN", "program": "dft", "energy_above_hull_meV_per_atom": 0, "magnetic_order": "none"}, "notes_on_the_results": {"notes": ["The mean ε₁ first rises through zero at 0.63 eV, but with an ε₂ of 39 that is too damped to count as a plasmon. The lowest zero that is sharp, or has little loss, is the plasmon at 17.54 eV.", "Up to 8 eV, the mean ε₂ of the transitions between bands has a local peak of 18 at 3.4 eV. It is already over 1 at 0.3 eV, the lowest energy that is looked at, so no onset is given. A clear window, in which it stays under 1 just above the plasmon, is looked for only where the plasmon lies under 5 eV.", "Between 0.5 and 5 eV, a small sphere of it in water absorbs with its most prominent peak at 2.76 eV, where its cross-section for each volume is 22 μm² per μm³ and ε is −0.21 + 13i. By 5 eV that cross-section has risen further, to 47. The sphere's plasmon needs ε₁ near −3.5 and a small ε₂."]}, "run_times": {"this_property": ["r²SCAN single point with independent-particle optics (29 atoms, 6×6×6 k-mesh, 190 empty bands): 10 min on 16 vCPUs (AMD EPYC)."]}}